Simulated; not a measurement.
{"formula": "La2SnN", "space_group": "Cccm", "property": "optical response and colour of a metal", "method": {"name": "r²SCAN+rVV10", "program": "dft", "known_error": "In our tests on 21 metals, its reflectance near 633 nm missed the measured one by 4 percentage points in the median, but by 19 to 28 in copper, TiN and AuAl₂, and in an earlier test by 38 in VN."}, "notes": ["The spectrum is that of independent particles, without local fields or spin–orbit coupling. The free electrons' damping isn't calculated, but taken as 0.1 eV. The transitions between bands are smeared by 0.1 eV, and their lifetimes, which would smooth peaks and dips, are left out.", "A reflectance is a flat surface's at normal incidence, and the colour is that of its mirror reflection in daylight. They and ε are means over polarisations. The film is free-standing and has that mean ε, and the sunlight is AM1.5G. The sphere is far smaller than the wavelength, and a value for a range is a mean over photon energy. The dip is the lowest clear local minimum from 390 to 750 nm, and its place is only rough.", "r²SCAN+rVV10 misplaces the f levels of La, so the transitions from or to them are unreliable.", "The lowest plasmon is taken as the first energy at which ε₁ rises through zero with an ε₂ under 2, or under 5 if that zero is sharp. The strongest peak of energy loss can lie far higher. Over 8 eV ε₁ often grazes zero, so the plasmon can be many eV wide, and another zero could have counted. Its energy hasn't been tested against measurement."], "values": {"unscreened_plasma_energy_of_free_electrons_eV": 2.94, "least_unscreened_plasma_energy_over_polarisations_eV": 1.76, "polarisation_of_plasmon_and_onset": "along c", "lowest_plasmon_eV": 12.33, "interband_onset_eV": null, "reflectance_percent": {"450 nm": 33, "550 nm": 37, "633 nm": 38, "650 nm": 38}, "permittivity_at_633_nm": {"ε1": 2.1, "ε2": 8.5}, "dip_in_reflectance": {"wavelength_nm": 470, "reflectance_percent": 32}, "interband_ε2": {"0.5 eV": 34, "0.75 eV": 19, "1 eV": 26, "1.25 eV": 16, "1.5 eV": 13, "2 eV": 8.4, "3 eV": 10, "5 eV": 6.0}, "colour_CIELAB": {"L*": 67, "a*": 0, "b*": 4, "C*": 4}, "sunlight_absorbed_by_an_opaque_piece_percent": 53, "daylight_through_a_10_nm_film_percent": 45, "width_of_hyperbolic_range_eV": 0.14, "absorption_of_a_small_sphere_in_water_um2_per_um3": {"400 to 700 nm": 19, "700 to 1350 nm": 10}, "mean_interband_ε2_from_800_to_2500_nm": 20}, "structure": {"cell": {"a": 5.403, "b": 14.114, "c": 5.989}, "sites": [["La", "8l", 0.207, 0.9007, 0], ["Sn", "4e", 0.25, 0.25, 0], ["N", "4a", 0, 0, 0.25]], "relaxed_in": "r²SCAN+rVV10", "starting_structure": "a calculated one from the Alexandria database"}, "ground_state": {"method": "r²SCAN+rVV10", "program": "dft", "energy_above_hull_meV_per_atom": 136, "magnetic_order": "none"}, "notes_on_the_results": {"notes": ["The free electrons' plasma energy is 2.94 eV (3.0 along a, 1.8 along b and 3.7 along c). The plasmon is given for light polarised along c, where the crystal conducts best. That polarisation's ε₁ first rises through zero at 1.68 eV, but with an ε₂ of 6.2 that is too damped to count as a plasmon. The lowest zero that is sharp, or has little loss, is the plasmon at 12.33 eV.", "Up to 8 eV, the mean ε₂ of the transitions between bands has a local peak of 11 at 3.1 eV. For light polarised along c, the ε₂ of the transitions between bands is already over 1 at 0.3 eV, the lowest energy that is looked at, so no onset is given. A clear window, in which it stays under 1 just above the plasmon, is looked for only where the plasmon lies under 5 eV.", "At 633 nm, by axis, ε is −3.0 + 8.9i along a, 6.9 + 10i along b and 2.4 + 6.3i along c. Depending on the polarisation, it reflects 49% along a, 36% along b and 29% along c, a contrast of 20 points.", "Between 0.5 and 5 eV, a small sphere of it in water absorbs with its most prominent peak at 2.47 eV, where its cross-section for each volume is 23 μm² per μm³ and ε is −0.89 + 5.7i for the polarisation that absorbs most. By 5 eV that cross-section has risen further, to 67. The sphere's plasmon needs ε₁ near −3.5 and a small ε₂.", "From 0.62 eV to 0.76 eV the crystal is hyperbolic: ε₁ is negative for one polarisation and positive for another, and in both larger in size than ε₂. The loss matters least at 0.68 eV, where ε is −7.5 + 24i along a, 18 + 16i along b and −36 + 29i along c. Its lower end is set by the positive ε₁, and just beyond it ε is 15 + 15i along b. Its upper end is set by the positive ε₁, and just beyond it ε is 20 + 20i along b."]}, "run_times": {"this_property": ["r²SCAN+rVV10 single point with independent-particle optics (8 atoms, 270 k-points, 135-point k-mesh for the optics, 154 bands, k·p interpolation between the k-points): 1.9 min on 4 vCPUs (Intel Xeon)."]}}